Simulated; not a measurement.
{"formula": "Fr2LiH3", "space_group": "Cmcm", "property": "refractive index and optical absorption", "method": {"name": "r²SCAN+rVV10 by independent particles, moved to HSE06's gap, without excitons, local fields, phonons or spin–orbit coupling", "program": "dft", "known_error": "In our tests on 54 crystals with direct gaps over 1.2 eV, it missed the refractive index measured below the gap by 3% on average, while Abbe numbers were about a quarter too high, and absorption near the edge was often only half the measured."}, "notes": ["The onsets share the error of HSE06's gap. In our tests on 150 semiconductors to which it gave 1 to 4 eV, HSE06 missed the measured gap by 0.3 eV on average, and was up to about 1 eV too narrow in ionic ones.", "Coordinates of k are in the reciprocal axes of the conventional cell.", "The remaining notes are on the crystal's structure and ground state.", "Nearly all the compounds of Fr from which the hull is built are copies of like elements' compounds, so a missing competing phase is likelier than usual.", "The gap in r²SCAN+rVV10 is typically 20 to 30% too narrow, by our tests."], "values": {"refractive_index_at_long_wavelengths": 1.8, "electronic_permittivity": 3.25, "refractive_index_at_589_nm": 1.87, "refractive_index_at_589_nm_by_polarisation": {"along a": 1.87, "along b": 1.86, "along c": 1.87}, "birefringence_at_long_wavelengths": 0.002, "birefringence_at_589_nm": 0.002, "abbe_number": 17, "onset_of_direct_absorption_at_1_per_μm_eV": 3.79, "onset_above_band_gap_eV": 0.07, "onset_of_direct_absorption_at_10_per_μm_eV": 4.03, "direct_absorption_at_589_nm_per_μm": 0, "efficiency_of_an_ideal_solar_cell_0.5_μm_thick_by_direct_absorption_percent": 0.3}, "structure": {"cell": {"a": 14.138, "b": 6.626, "c": 6.281}, "sites": [["Fr", "8g", 0.1492, 0.2428, 0.25], ["Li", "4c", 0, 0.8284, 0.25], ["H", "4a", 0, 0, 0], ["H", "8g", 0.123, 0.7078, 0.25]], "relaxed_in": "r²SCAN+rVV10", "starting_structure": "a guess, made by putting other elements into another crystal's structure, with its cell estimated from like compounds, by learned potentials and a fit to DFT's volumes"}, "ground_state": {"method": "r²SCAN+rVV10", "program": "dft", "energy_above_hull_meV_per_atom": 20, "magnetic_order": "none"}, "notes_on_the_results": {"notes": ["Every transition is moved up by 0.60 eV, which makes the least direct gap 3.78 eV, as in HSE06. The band gap in HSE06 is 3.72 eV, and without phonons nothing is absorbed between the two.", "The transition across r²SCAN+rVV10's least direct gap, at a point near k = (0.5, 0.49, 0.46), is weak: its Kane energy 2|p|²/m is 0.67 eV, as a mean over polarisations (0.74 along a, 0.35 along b and 0.92 along c). That is summed over the 2 transitions within about 0.03 eV of the lowest. The first transition at that point whose mean Kane energy is 1 eV or more lies 0.26 eV higher.", "The polarisations' onsets lie close together: their spread, from where one reaches 1 per μm to where all do, is 0.04 eV.", "Up to 11 eV, the mean ε₂, smoothed by 0.1 eV, has peaks of 2.7 at 4.7 eV and 4.0 at 6.9 eV."]}, "run_times": {"this_property": ["HSE06 single point with band energies (12 atoms, 3×3×3 k-mesh, bands at 9 k-points): 10 s on 16 vCPUs (Intel Xeon).", "r²SCAN+rVV10 single point with independent-particle optics, 2 runs (12 atoms, 72 k-points): 30 s (1 k-point for the optics, 25 empty bands) and 2.3 min (55 empty bands, k·p interpolation between the k-points) on 4 vCPUs.", "Together these used 14 vCPU-minutes."]}}